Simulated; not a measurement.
{"formula": "Na2Pd(NO2)4", "space_group": "Pna2_1", "property": "orbital make-up of the electronic states", "method": {"name": "r²SCAN, with Löwdin's projections of the states", "program": "our DFT code", "known_error": "In our tests on 61 crystals, our DFT code and VASP agreed within 0.05 eV on a centre and 1 point on a share nine times in ten, but another choice of orbitals often changes a share by 10 to 60% of itself, and typically moves a centre by 0.1 eV, or by 0.3 for an early metal's d and 0.7 for a metal's p."}, "notes": ["Our DFT code projects the states on free atoms' orbitals, made orthogonal by Löwdin's method, and our own script averages over energy, so counts and shares are approximate.", "A shell's centre is the mean energy of the middle 80% of its filled states, over all its element's atoms, and its marks are the means around their 10% and 90% points. Its count includes its share of the bonds, so a formally empty shell has one too.", "What a shell has below the lowest energy that is counted, as in the 2s bands of N, O and F, is left out, so its count can be short.", "Energies are from the valence-band top, and states are counted down to −12 eV. A shell may have gaps between its marks, so its centre is a mean and needn't be a level. Weight in a distant band can pull a mark far out, and the centre too.", "The shares of the highest filled and the lowest empty state are means over any states that are degenerate with them. Those within 0.3 eV can differ, since a flatter band nearby can outweigh that state.", "The rest of the states lies in shells that aren't named, such as most elements' outer s, or in no orbital, as between the atoms. Most metals' empty p shells aren't projected on, so their neighbours' counts and shares take in part of that weight.", "The remaining notes are on the crystal's structure and ground state.", "In our tests on compounds of Rh, Ir, Pd, Pt or Au with oxygen or a halogen, the gap in r²SCAN was typically 30 to 50% narrower than HSE06's, which may itself be too wide."], "values": {"filled_shells": {"Pd 4d": {"electrons_per_atom": 8.8, "centre_eV": -2.13, "lower_mark_eV": -5.4, "upper_mark_eV": -0.6}, "N 2p": {"electrons_per_atom": 2.5, "centre_eV": -7.66, "lower_mark_eV": -9.8, "upper_mark_eV": -4.5}, "O 2p": {"electrons_per_atom": 4.5, "centre_eV": -4.17, "lower_mark_eV": -8.7, "upper_mark_eV": -1.2}}, "shares_within_0.3_eV_of_the_valence_band_top_percent": {"Pd 4d": 45, "O 2p": 28, "N 2p": 9, "the rest": 17}, "shares_within_0.3_eV_of_the_conduction_band_bottom_percent": {"O 2p": 50, "N 2p": 43, "Pd 4d": 2, "the rest": 6}, "shares_of_the_highest_filled_state_percent": {"Pd 4d": 45, "O 2p": 28, "N 2p": 10, "the rest": 17}, "shares_of_the_lowest_empty_state_percent": {"O 2p": 50, "N 2p": 44, "the rest": 5}}, "structure": {"cell": {"a": 15.305, "b": 4.569, "c": 11.223}, "sites": [["Na", "4a", 0.0849, 0.2259, 0], ["Na", "4a", 0.1668, 0.7316, 0.3489], ["Pd", "4a", 0.1243, 0.5002, 0.6741], ["N", "4a", 0.0018, 0.4181, 0.7342], ["N", "4a", 0.1021, 0.217, 0.5355], ["N", "4a", 0.1472, 0.7784, 0.814], ["N", "4a", 0.2466, 0.5902, 0.6155], ["O", "4a", 0.0085, 0.7186, 0.3285], ["O", "4a", 0.0561, 0.0001, 0.5551], ["O", "4a", 0.0629, 0.5046, 0.177], ["O", "4a", 0.1155, 0.7348, 0.914], ["O", "4a", 0.1375, 0.2478, 0.4369], ["O", "4a", 0.1904, 1.0021, 0.7949], ["O", "4a", 0.1885, 0.0057, 0.1708], ["O", "4a", 0.2436, 0.2437, 0.0256]], "relaxed_in": "r²SCAN", "starting_structure": "a measured one from the Crystallography Open Database"}, "ground_state": {"method": "r²SCAN", "program": "our DFT code", "energy_above_hull_meV_per_atom": 88, "magnetic_order": "none"}, "run_times": {"this_property": ["Our DFT code, r²SCAN single point with density of states (60 atoms, 54 k-points, 240-point k-mesh for the density of states): 5.0 min on 16 vCPUs (AMD EPYC)."]}}